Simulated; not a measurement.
{"formula": "MgNiO2", "space_group": "R-3m", "property": "relaxed structure and formation energy", "method": {"name": "r²SCAN+U (U = 2.4 eV on Ni)", "program": "dft", "known_error": "On oxides and halides with a U in our tests, it missed measured formation enthalpies by 0.03 eV per atom and volumes by 1% on average. Its competing phases and elements may have used one too. Put on one zero, their energies agreed within 0.13 meV per atom in nine of ten, but about one magnetic run in fifty ended in another state."}, "notes": ["A learned potential took the relaxation's first steps, and DFT finished it. No distortion of lower symmetry was looked for, except any that an order of spins or orbitals brings, so the crystal may be unstable against one.", "The hull is built from a list of measured and predicted phases of these elements, in the same method. Most of those were relaxed by a learned potential and then loosely by DFT, which in a few left the potential's cell as it was.", "The energies of the metals with a U, and of O₂, F₂ and Cl₂, each have a shift that is fitted to measured formation enthalpies.", "The formation energy is relative to hcp Mg, Ni's fitted energy and O₂'s fitted energy.", "The relaxed crystal is itself among the listed phases, one from the Materials Project.", "Its gap is called direct or indirect in the zone of the magnetic cell, which is twice as large as the crystal's primitive cell and folds its bands.", "In our tests on oxides of divalent Mn or Ni, the gap in r²SCAN with a U was mostly too narrow, by up to 1.8 eV.", "r²SCAN+U can choose the wrong magnetic order, or give one to a crystal that really has none."], "values": {"formation_energy_eV_per_atom": -2.143, "energy_above_hull_meV_per_atom": 10, "band_gap_eV": 3.92, "gap_is_direct": false, "least_direct_gap_eV": 4.06, "density_g_per_cm3": 5.18, "volume_Å3_per_atom": 9.21, "magnetic_order": "antiferromagnetic", "kind_of_order_is_decided_in_this_method": true, "net_moment_μB_per_formula_unit": 0.0, "dimensions_of_bonding": 3, "is_polar": false, "nearest_neighbours_Å": {"Mg–O": 2.09, "Ni–O": 2.1}, "neighbours": {"Mg": "6 O at 2.09 Å [MgO₆ octahedron]", "Ni": "6 O at 2.10 Å [NiO₆ octahedron]", "O": "3 Mg at 2.09 Å and 3 Ni at 2.10 Å"}, "shortest_distances_of_other_pairs_Å": {"Mg–Ni": 2.95, "Mg–Mg": 2.98, "Ni–Ni": 2.98}, "lowest_mixture_of_other_formulas": [{"formula": "MgNi3O4", "space_group": "Pm-3m", "share_of_atoms": 0.5, "formation_energy_eV_per_atom": -1.7, "structure_is_from": "our own calculations"}, {"formula": "Mg3NiO4", "space_group": "Pm-3m", "share_of_atoms": 0.5, "formation_energy_eV_per_atom": -2.607, "structure_is_from": "the Materials Project"}], "energy_above_that_mixture_meV_per_atom": 10}, "structure": {"cell": {"a": 2.976, "c": 14.412}, "sites": [["Mg", "3a", 0, 0, 0], ["Ni", "3b", 0, 0, 0.5], ["O", "6c", 0, 0, 0.251]], "relaxed_in": "r²SCAN+U (U = 2.4 eV on Ni)", "before_relaxation": {"source": "a calculated one from the Open Quantum Materials Database", "space_group": "R-3m", "cell": {"a": 2.966, "c": 14.39}, "sites": [["Mg", "3a", 0, 0, 0], ["Ni", "3b", 0, 0, 0.5], ["O", "6c", 0, 0, 0.2507]]}}, "notes_on_the_results": {"notes": ["Through its 6 O, Mg shares edges with 6 Mg and 6 Ni, and corners with 6 Ni. Through its 6 O, Ni shares edges with 6 Mg and 6 Ni, and corners with 6 Mg.", "Another structure of this formula, one built by analogy with a form of MgCoO₂, in space group P2_1/m, lies 1 meV per atom below the crystal, which counts as a tie, and has nearly the same volume.", "Occupations of the d shells' natural orbitals, out of 1 for each spin, with U = 2.4 eV on Ni: Ni, majority 1.00 × 5 and minority 1.00 × 3, 0.15 × 2."]}, "run_times": {"relaxation_and_ground_state": ["The learned potential PET-OMat, first guess at the structure, which DFT may not use (4 atoms): 12 s on 4 vCPUs (Intel Xeon).", "r²SCAN+U single point, 12 runs: from 4 s (4 atoms, 256 k-points, light settings) to 11 s (8 atoms, 675 k-points, spin-polarised) on 4 vCPUs (AMD EPYC), summing to 91 s.", "r²SCAN+U relaxation (4 atoms, 256 k-points, spin-polarised, 4 steps): 8 s on 4 vCPUs (AMD EPYC).", "r²SCAN+U single point with band energies, 2 runs (8 atoms, 675 k-points, spin-polarised): 10 s (bands at 15 k-points) and 17 s (bands at 90 k-points) on 4 vCPUs (AMD EPYC).", "Together these used 9.2 vCPU-minutes."]}}